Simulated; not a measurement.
{"formula": "Cu2Te2O5Br2", "space_group": "P-4", "property": "Bader charges", "method": {"name": "r²SCAN+U (U = 3 eV on Cu), with Bader's analysis of the density", "program": "our DFT code", "known_error": "In our tests on over 100 crystals, our DFT code's and VASP's mean charges of an element differed by 0.01 e in the median, and by about 0.3 e at most, in perchlorates, where our DFT code's match a calculation with all the electrons."}, "notes": ["A Bader charge is not an oxidation state: in a salt it's usually smaller, and in an alloy it also counts how the atoms share the space.", "Our own script averages the atoms' charges, and gives any maximum of the density on a bond between two like atoms of a non-metal or metalloid to those atoms.", "The values leave out spin–orbit coupling.", "The remaining notes are on the crystal's structure and ground state.", "In our tests on ten oxides and oxychlorides of divalent Cu, the gap in r²SCAN with a U missed measured ones by 0.4 eV on average, and was from 1.0 too narrow to 0.4 too wide.", "r²SCAN+U can choose the wrong magnetic order, or give one to a crystal that really has none."], "structure": {"cell": {"a": 7.913, "c": 6.376}, "sites": [["Cu", "4h", 0.0341, 0.2189, 0.153], ["Te", "4h", 0.1347, 0.3178, 0.6345], ["Br", "4h", 0.2615, 0.4145, 0.1812], ["O", "2g", 0, 0.5, 0.7514], ["O", "4h", 0.0338, 0.746, 0.4417], ["O", "4h", 0.0638, 0.1687, 0.8548]], "relaxed_in": "r²SCAN+U (U = 3 eV on Cu)", "starting_structure": "a measured one from the Crystallography Open Database"}, "values": {"mean_charges_e": {"Cu": 1.14, "Te": 2.39, "Br": -0.54, "O": -1.2}, "mean_basin_volumes_Å3": {"Cu": 11.4, "Te": 18.9, "Br": 35.3, "O": 13.6}}, "ground_state": {"method": "r²SCAN+U", "program": "our DFT code", "energy_above_hull_meV_per_atom": 0, "magnetic_order": "antiferromagnetic"}, "run_times": {"this_property": ["Our DFT code, r²SCAN+U single point with Bader charges (44 atoms, 64 k-points, spin-polarised): 2.5 min on 16 vCPUs (AMD EPYC)."]}}